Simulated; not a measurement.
{"formula": "Sr2MgMoO6", "space_group": "I4/m", "property": "point defect", "of": {"defect": "Li on Mg's site"}, "method": {"name": "HSE06 supercell at one k-point, with the atoms held where r²SCAN left them after a search in PBEsol, and corrected for its size", "program": "VASP 6.6.1, with our DFT code for the band gap and the permittivities, and pydefect 0.10.1 for the correction"}, "notes": ["Charges from +3 to −1 were calculated, in a supercell of 60 atoms whose images lie 9.6 Å apart. There, at one mean-value k-point, away from Γ, VASP relaxed 16 defect structures with PBEsol, and then, with r²SCAN, the best at each charge that the defect held. A relaxation stops, often at its first step in the second functional, once it is predicted to gain under 4 meV more in the first or 8 meV in the second, and that gain is counted. One that runs out of steps may have up to 50 meV left. The size correction (after Kumagai and Oba) uses a static permittivity of 21 to 25 by axis.", "Only the nearest neighbours are listed, so longer bonds may be left out.", "In such a compound of Mo, HSE06's gap may be too wide as well as too narrow, and the levels' depths err with it.", "The remaining notes are on the crystal's structure and ground state.", "A measured crystal that otherwise matches it is reported with a distortion to a lower symmetry, which the calculated one lacks.", "The gap in r²SCAN is typically 20 to 30% too narrow, by our tests."], "caution": "Some of these results are doubtful; see the notes after them.", "values": {"host_band_gap_eV": 3.54, "stable_charges": null, "transition_levels": [{"charges": "+2/-1", "above_valence_band_eV": null, "below_conduction_band_eV": null}]}, "structure": {"cell": {"a": 5.559, "c": 7.959}, "sites": [["Sr", "4d", 0, 0.5, 0.25], ["Mg", "2a", 0, 0, 0], ["Mo", "2b", 0, 0, 0.5], ["O", "4e", 0, 0, 0.259], ["O", "8h", 0.2239, 0.2946, 0]], "relaxed_in": "r²SCAN", "starting_structure": "a measured one from the Crystallography Open Database"}, "ground_state": {"method": "r²SCAN", "program": "our DFT code", "energy_above_hull_meV_per_atom": 0, "magnetic_order": "none"}, "notes_on_the_results": {"notes": ["VASP then ran HSE06 on four of the defect's structures and on the perfect cell, with the atoms held. Those are the states that were stable in r²SCAN or might become so, and the hybrid hasn't tested any other charge. The valence-band top is the perfect cell's highest level, moved by r²SCAN's step from its k-point to the true top, and the gap of 3.5 eV is HSE06's by our DFT code.", "The study in r²SCAN has these doubts. The closed shell at a charge of +1 came out unstable beside a stable open one, from whose structure it wasn't started. So a lower form or spin of it may have been missed, and its energy and levels aren't settled. The hybrid ran only on its structures, so a level beside a charge of +1 isn't settled here either.", "As the Fermi level rises through the gap, the defect's charge seems to go from +2 to −1. (+2/−1) isn't settled, and came out 1.12 eV above the valence-band top and 2.43 eV below the conduction-band bottom. It takes more than one electron at once (negative U), and there the charge +1 lies 0.09 eV higher and 0 lies 0.50 eV higher.", "Counting from the valence-band top, the study from r²SCAN's energies, in the same gap, has (+2/−1) at 0.98 eV. Not all of that study's levels are settled.", "At a charge of −1, it has 6 O at 2.07 to 2.10 Å, where Mg had 6 O at 2.06 Å. At a charge of +2, with one unpaired electron and 89% of the atoms' spin on two O, it has 6 O at 1.87 to 2.16 Å, where Mg had 6 O at 2.06 Å, and lies 0.4 Å off the site, and one O atom has moved 1.5 Å off its site, and two O have formed a bond of 1.36 Å.", "At a charge of +2, HSE06 leaves a force of 2.1 eV/Å, net of any in the perfect cell, on an atom, so that state might gain up to some tenths of an eV by relaxing.", "The remaining notes are on the crystal's structure and ground state.", "The crystal's relaxation began in space group P-1 with 10 atoms in the primitive cell, and ended within 0.03 Å of the higher symmetry of space group I4/m."], "on_the_method": {"known_error": "Only two deep acceptors' levels were checked, which were 0.06 and 0.13 eV deeper than measured."}}, "run_times": {"this_property": ["Our DFT code, r²SCAN single point (10 atoms, 4×4×4 k-mesh): 7 s on 4 vCPUs (AMD EPYC).", "Our DFT code, r²SCAN single point (10 atoms, 7×7×7 k-mesh): 10 s on 16 vCPUs (AMD EPYC).", "Our DFT code, HSE06 single point with band energies (10 atoms, 4×4×4 k-mesh, bands at 1 k-point): 35 s on 16 vCPUs (AMD EPYC).", "Our DFT code, r²SCAN single point with band energies (10 atoms, 210 k-points, bands at 4 k-points): 16 s on 4 vCPUs (AMD EPYC).", "Our DFT code, r²SCAN DFPT Γ-point phonons, permittivity and Born charges with their ground state (10 atoms, 5×5×5 k-mesh, further k-points of its own for the field's response): 34 s on 16 vCPUs (AMD EPYC).", "pydefect, finite-size charge corrections, 26 runs: 2 to 3 s each on 4 vCPUs (AMD EPYC), summing to 59 s.", "Its runs, timed or not, include those on the perfect crystal, and the semilocal search for the defect's structures."]}}